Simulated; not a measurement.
{"formula": "La3FeSn", "space_group": "Pm-3m", "property": "orbital make-up of the electronic states", "method": {"name": "r²SCAN, with Löwdin's projections of the states", "program": "our DFT code", "known_error": "In our tests on 61 crystals, our DFT code and VASP agreed within 0.05 eV on a centre and 1 point on a share nine times in ten, but another choice of orbitals often changes a share by 10 to 60% of itself, and typically moves a centre by 0.1 eV, or by 0.3 for an early metal's d and 0.7 for a metal's p."}, "notes": ["Our DFT code projects the states on free atoms' orbitals, made orthogonal by Löwdin's method, and our own script averages over energy, so counts and shares are approximate.", "A shell's centre is the mean energy of the middle 80% of its filled states, over all its element's atoms, and its marks are the means around their 10% and 90% points. Its count includes its share of the bonds, so a formally empty shell has one too.", "Energies are from the Fermi level, and states are counted down to −12 eV, or −17 for La 5d, Sn 5s and Sn 5p. A shell may have gaps between its marks, so its centre is a mean and needn't be a level. Weight in a distant band can pull a mark far out, and the centre too.", "Densities of states are of both spins, and are converged to about 5%, except beside narrow peaks and in dips. Those at the Fermi level are averaged over about 0.1 eV, so beside a steep edge they take in its tail.", "The rest of the states lies in shells that aren't named, such as most elements' outer s, or in no orbital, as between the atoms. Most metals' empty p shells aren't projected on, so their neighbours' counts and shares take in part of that weight.", "The d shell of La is wide enough to take in part of the neighbours' states, so its weight in the filled states and at the Fermi level can be too high.", "The f shell of La is empty in the free atom, so its count is mixed in from other states, and its weight in the filled states and at the Fermi level depends much on the projection.", "These states are calculated without spin–orbit coupling, which would split Sn 5p.", "The remaining notes are on the crystal's structure and ground state.", "r²SCAN puts the magnetic metals Cr, Fe and Co too low in energy beside many of their compounds, so one that has been made can seem unstable, most of all where that element is among its competing phases."], "caution": "The crystal's structure or ground state is in some doubt; see the notes after the results.", "values": {"filled_shells": {"La 5d": {"electrons_per_atom": 2.2, "centre_eV": -1.93, "lower_mark_eV": -3.9, "upper_mark_eV": -0.6}, "La 4f": {"electrons_per_atom": 0.2, "centre_eV": -1.32, "lower_mark_eV": -2.3, "upper_mark_eV": -0.4}, "Fe 3d": {"electrons_per_atom": 7.0, "centre_eV": -1.86, "lower_mark_eV": -2.6, "upper_mark_eV": -0.8}, "Sn 5s": {"electrons_per_atom": 1.4, "centre_eV": -6.79, "lower_mark_eV": -7.0, "upper_mark_eV": -6.5}, "Sn 5p": {"electrons_per_atom": 3.1, "centre_eV": -1.46, "lower_mark_eV": -2.4, "upper_mark_eV": -0.8}}, "states_at_the_fermi_level_per_eV_per_atom": 0.45, "mean_states_per_eV_per_atom_in_ranges_from_the_fermi_level": {"−1.5 to 0 eV": 0.94, "−0.3 to 0 eV": 0.42, "0 to 0.3 eV": 0.56, "0 to 1.5 eV": 0.96}, "shares_at_the_fermi_level_percent": {"La 5d": 54, "Fe 3d": 19, "La 4f": 9, "Sn 5p": 6, "the rest": 11}, "states_at_the_fermi_level_per_eV_per_atom_of_its_element": {"La 5d": 0.41, "La 4f": 0.066, "Fe 3d": 0.44, "Sn 5s": 0.004, "Sn 5p": 0.14}}, "structure": {"cell": {"a": 5.229}, "sites": [["La", "3c", 0, 0.5, 0.5], ["Fe", "1b", 0.5, 0.5, 0.5], ["Sn", "1a", 0, 0, 0]], "relaxed_in": "r²SCAN", "starting_structure": "a calculated one from the Alexandria database"}, "ground_state": {"method": "r²SCAN", "program": "our DFT code", "energy_above_hull_meV_per_atom": 102, "magnetic_order": "none"}, "notes_on_the_results": {"notes": ["Within 1.5 eV of the Fermi level the density of states, per eV and atom and averaged over about 0.1 eV, is highest (1.91) at the upper end of that range. Within 1.5 eV of the Fermi level it is lowest (0.37) at −0.30 eV.", "The remaining notes are on the crystal's structure and ground state.", "Another structure of this formula, one from OQMD in space group Pm, lies 7 meV per atom below the crystal."]}, "run_times": {"this_property": ["Our DFT code, r²SCAN single point with density of states (5 atoms, 7×7×7 k-mesh, 13×13×13 k-mesh for the density of states): 14 s on 4 vCPUs (AMD EPYC)."]}}